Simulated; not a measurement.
{"formula": "Pb(XeF2)3(AsF6)2", "space_group": "C2/m", "property": "electric field gradients and quadrupole couplings", "method": {"name": "r²SCAN+rVV10", "program": "dft", "known_error": "In our tests on 74 crystals, 83 quadrupole couplings of various elements lay typically 10% from the measured ones, and within 25% four times in five, though small ones can be far off."}, "notes": ["The gradients are for atoms at rest. Vzz is the tensor's principal value of largest size. A coupling is the size of eQVzz/h, for the isotope's tabulated quadrupole moment Q (Stone, IAEA, INDC(NDS)-0833, 2021). A site's number counts its element's sites in the structure's order.", "Spin–orbit coupling is left out, which can move the gradients at and beside Pb and Xe. In our tests it moved some heavy elements' by next to nothing, and Bi's in Bi₂Se₃ by over half.", "We haven't compared a gradient at Pb with measurement, so the known error doesn't cover it.", "The remaining notes are on the crystal's structure and ground state.", "Without spin–orbit coupling, the gap in r²SCAN+rVV10 of a halide of Tl or Pb is typically about 10% too narrow.", "With spin–orbit coupling a gap in r²SCAN+rVV10 is usually too narrow, so it needn't be nearer the real one than the gap without."], "caution": "The crystal's structure or ground state is in some doubt; see the notes after the results.", "values": {"sites": {"Pb": {"Vzz_1e21_V_per_m2": 4.06, "asymmetry": 0.01}, "As1": {"Vzz_1e21_V_per_m2": 5.67, "asymmetry": 0.53, "Vzz_axis": "towards a neighbouring F", "isotope": "75As", "quadrupole_coupling_size_MHz": 42.6, "highest_NQR_line_MHz": 22.3}, "As2": {"Vzz_1e21_V_per_m2": 2.34, "asymmetry": 0.67, "Vzz_axis": "towards a neighbouring F", "isotope": "75As", "quadrupole_coupling_size_MHz": 17.6, "highest_NQR_line_MHz": 9.42}, "Xe1": {"Vzz_1e21_V_per_m2": 257, "asymmetry": 0.0, "isotope": "131Xe", "quadrupole_coupling_size_MHz": 709, "highest_NQR_line_MHz": 354}, "Xe2": {"Vzz_1e21_V_per_m2": 252, "asymmetry": 0.0, "isotope": "131Xe", "quadrupole_coupling_size_MHz": 695, "highest_NQR_line_MHz": 348}, "Xe3": {"Vzz_1e21_V_per_m2": 254, "asymmetry": 0.02, "isotope": "131Xe", "quadrupole_coupling_size_MHz": 701, "highest_NQR_line_MHz": 350}, "F1": {"Vzz_1e21_V_per_m2": 23.0, "asymmetry": 0.04}, "F2": {"Vzz_1e21_V_per_m2": 16.7, "asymmetry": 0.19}, "F3": {"Vzz_1e21_V_per_m2": 20.4, "asymmetry": 0.01}, "F4": {"Vzz_1e21_V_per_m2": 18.5, "asymmetry": 0.11}, "F5": {"Vzz_1e21_V_per_m2": 20.2, "asymmetry": 0.0}, "F6": {"Vzz_1e21_V_per_m2": 23.3, "asymmetry": 0.07}, "F7": {"Vzz_1e21_V_per_m2": 23.1, "asymmetry": 0.08}, "F8": {"Vzz_1e21_V_per_m2": 19.8, "asymmetry": 0.05}, "F9": {"Vzz_1e21_V_per_m2": 20.5, "asymmetry": 0.04}, "F10": {"Vzz_1e21_V_per_m2": 25.0, "asymmetry": 0.02}, "F11": {"Vzz_1e21_V_per_m2": 19.7, "asymmetry": 0.05}, "F12": {"Vzz_1e21_V_per_m2": 18.7, "asymmetry": 0.02}}}, "structure": {"cell": {"a": 12.213, "b": 12.174, "c": 10.644, "beta": 99.15}, "sites": [["Pb", "4i", 0.213, 0, 0.7176], ["As", "4e", 0.25, 0.25, 0], ["As", "4i", 0.2977, 0, 0.3944], ["Xe", "2a", 0, 0, 0], ["Xe", "2b", 0, 0.5, 0], ["Xe", "8j", 0.0562, 0.2398, 0.3353], ["F", "4i", 0.033, 0, 0.8196], ["F", "4i", 0.1787, 0, 0.4749], ["F", "4i", 0.2067, 0, 0.2527], ["F", "4i", 0.3781, 0, 0.5465], ["F", "4i", 0.4118, 0, 0.3192], ["F", "4i", 0.4145, 0, 0.8221], ["F", "8j", 0.0767, 0.1503, 0.6319], ["F", "8j", 0.1266, 0.2373, 0.0601], ["F", "8j", 0.1775, 0.3061, 0.8629], ["F", "8j", 0.1914, 0.325, 0.309], ["F", "8j", 0.2025, 0.3579, 0.5995], ["F", "8j", 0.2306, 0.1172, 0.9326]], "relaxed_in": "r²SCAN+rVV10", "starting_structure": "a measured one from the Crystallography Open Database"}, "ground_state": {"method": "r²SCAN+rVV10", "program": "dft", "energy_above_hull_meV_per_atom": 0, "magnetic_order": "none"}, "notes_on_the_results": {"notes": ["By Löwdin's projections, As1's p orbital along the axis of Vzz holds 0.57 electrons, and the two across it 0.56 each on average; As2's p orbital along the axis of Vzz holds 0.56 electrons, and the two across it 0.56 each on average. These counts move charge from anions to cations, so they compare only between sites with like neighbours, and to about 0.03 electron. In our tests an imbalance of under 0.2 electron followed the gradient poorly.", "The remaining notes are on the crystal's structure and ground state.", "The ground state's band edges weren't searched for again with spin–orbit coupling, so its gap with that may be too wide."]}, "run_times": {"this_property": ["r²SCAN+rVV10 single point with electric field gradients (48 atoms, 54 k-points): 38 s on 16 vCPUs (AMD EPYC).", "r²SCAN+rVV10 single point (48 atoms, 54 k-points): 63 s on 16 vCPUs (AMD EPYC).", "Together these used 27 vCPU-minutes."]}}